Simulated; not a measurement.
{"formula": "TlAuBr2", "space_group": "C2/m", "property": "relaxed structure and formation energy", "method": {"name": "r²SCAN+rVV10", "program": "our DFT code"}, "notes": ["A learned potential took the relaxation's first steps, and DFT finished it. No distortion of lower symmetry was looked for, except any that an order of spins or orbitals brings, so the crystal may be unstable against one.", "The values with spin–orbit coupling rest on a further run, with no atom moved. All the others leave it out. In our tests on six compounds, our DFT code and VASP differed by 0.01 eV per atom on average in the coupling's effect on the formation energy.", "The hull is built from a list of measured and predicted phases of these elements, in the same method. Most of those were relaxed by a learned potential and then loosely by DFT, which in a few left the potential's cell as it was.", "In our tests the cohesive energies of 22 transition metals missed by 0.4 eV per atom on average, and a compound carries its elements' errors in proportion.", "Without spin–orbit coupling, which lowers free atoms of Tl, Pb, Bi and Po, the cohesive energy is too high.", "The formation energy is relative to hcp Tl, fcc Au and solid Br₂.", "Our list of phases has no other structure of this formula, so none was compared.", "In our tests on compounds of Rh, Ir, Pd, Pt or Au with oxygen or a halogen, the gap in r²SCAN+rVV10 was typically 30 to 50% narrower than HSE06's, which may itself be too wide.", "With spin–orbit coupling a gap in r²SCAN+rVV10 is usually too narrow, so it needn't be nearer the real one than the gap without."], "caution": "Some of these results are doubtful; see the notes after them.", "values": {"formation_energy_eV_per_atom": -0.481, "energy_above_hull_meV_per_atom": 82, "cohesive_energy_eV_per_atom": 2.76, "band_gap_eV": 2.25, "gap_is_direct": false, "least_direct_gap_eV": 2.58, "density_g_per_cm3": 7.82, "volume_Å3_per_atom": 29.78, "magnetic_order": "none", "formation_energy_with_spin_orbit_eV_per_atom": -0.417, "band_gap_with_spin_orbit_eV": 2.0, "least_direct_gap_with_spin_orbit_eV": 2.35, "dimensions_of_bonding": 3, "is_polar": false, "nearest_neighbours_Å": {"Au–Br": 2.42, "Tl–Br": 3.36}, "neighbours": {"Tl": "8 Br (2 at 3.36, 4 at 3.45 and 2 at 3.52 Å) and 2 Au at 3.60 Å [TlBr₈ cube]", "Au": "2 Br at 2.42 Å (180° apart) and 2 Tl at 3.60 Å [4 more Br at 3.58 Å]", "Br": "1 Au at 2.42 Å and 4 Tl (1 at 3.36, 2 at 3.45 and 1 at 3.52 Å)"}, "lowest_mixture_of_other_formulas": [{"formula": "TlAuBr3", "space_group": "P2_1/c", "share_of_atoms": 0.625, "formation_energy_eV_per_atom": -0.519, "structure_is_by_analogy": true}, {"formula": "TlBr", "space_group": "Pm-3m", "share_of_atoms": 0.25, "formation_energy_eV_per_atom": -0.954, "structure_is_from": "the Materials Project"}, {"formula": "Au", "share_of_atoms": 0.125}], "energy_above_that_mixture_meV_per_atom": 82}, "structure": {"cell": {"a": 5.878, "b": 5.895, "c": 7.206, "beta": 107.4}, "sites": [["Tl", "2a", 0, 0, 0], ["Au", "2c", 0, 0, 0.5], ["Br", "4i", 0.3889, 0, 0.7403]], "relaxed_in": "r²SCAN+rVV10", "before_relaxation": {"source": "a calculated one from the Alexandria database", "space_group": "C2/m", "cell": {"a": 9.764, "b": 5.823, "c": 6.396, "beta": 121.34}, "sites": [["Tl", "2a", 0, 0, 0], ["Au", "2c", 0, 0, 0.5], ["Br", "4i", 0.289, 0, 0.7772]]}}, "notes_on_the_results": {"notes": ["The crystal's relaxation moved far from the starting structure.", "Through its 8 Br, Tl shares faces with 4 Tl, and edges with 4 Tl. That count leaves out Au.", "No moments survive from a start with parallel spins.", "The band gap is indirect, from the zone-boundary point k = (0.5, 0.5, 0) to the zone-boundary point k = (1, 0, −0.5). The least direct gap lies at the zone-boundary point k = (1, 0, −0.5). Here k is in the reciprocal axes of the conventional cell."], "on_the_method": {"known_error": "On compounds with a large volume per atom in our tests, it missed measured formation enthalpies by 0.06 eV per atom and volumes by 1.7% on average. Its competing phases and elements may have used any of our builds. Put on one zero, their energies agreed within 0.13 meV per atom in nine of ten, but about one magnetic run in fifty ended in another state."}}, "run_times": {"relaxation_and_ground_state": ["The learned potential PET-MAD, first guess at the structure, which DFT may not use (4 atoms): 11 s on 4 vCPUs (AMD EPYC).", "Our DFT code, r²SCAN+rVV10 single point, 2 runs (4 atoms): 6 s (48 k-points) and 12 s (4×4×4 k-mesh, spin-polarised) on 4 vCPUs (Intel Xeon).", "Our DFT code, r²SCAN+rVV10 relaxation, 2 runs (4 atoms): 20 s (96 k-points, 7 steps) and 25 s (4×4×4 k-mesh, 16 steps) on 4 vCPUs (Intel Xeon).", "Our DFT code, r²SCAN+rVV10 relaxation (4 atoms, 405 k-points, 2 steps): 10 s on 16 vCPUs (Intel Xeon).", "Our DFT code, r²SCAN+rVV10 single point with band energies, 3 runs (4 atoms, 96 k-points): from 13 s (bands at 166 k-points) to 18 s (bands at 52 k-points) on 4 vCPUs (Intel Xeon), summing to 44 s.", "Our DFT code, r²SCAN+rVV10+SOC single point with band energies (4 atoms, 48 k-points, bands at 11 k-points): 14 s on 4 vCPUs (Intel Xeon).", "Our DFT code, r²SCAN+rVV10+SOC single point with band energies (4 atoms, 48 k-points, with a search for the band edges over many further k-points): 5 s on 16 vCPUs (Intel Xeon).", "Together these used 13 vCPU-minutes."]}}